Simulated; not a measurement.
{"formula": "ErBi2O4Cl", "space_group": "P4/mmm", "property": "point defect", "of": {"defect": "F on O's site"}, "method": {"name": "HSE06 supercell at one k-point, with the atoms held where r²SCAN left them after a search in PBEsol, and corrected for its size", "program": "VASP 6.6.1, with our DFT code for the band gap and the permittivities, and pydefect 0.10.1 for the correction"}, "notes": ["Charges from +1 to −1 were calculated, in a supercell of 64 atoms whose images lie 10.9 Å apart. There, at one mean-value k-point, away from Γ, VASP relaxed nine defect structures with PBEsol, and then, with r²SCAN, the best at each charge that the defect held. A relaxation stops, often at its first step in the second functional, once it is predicted to gain under 4 meV more in the first or 8 meV in the second, and that gain is counted. One that runs out of steps may have up to 50 meV left. The size correction (after Kumagai and Oba) uses a static permittivity of 17 to 27 by axis.", "Only the nearest neighbours are listed, so longer bonds may be left out.", "A shallow level's depth isn't the hybrid's own, since the model takes its mass and permittivity from the study in r²SCAN. In such a compound of Bi, HSE06's gap may be too wide as well as too narrow, and the levels' depths err with it.", "The remaining notes are on the crystal's structure and ground state.", "Er is calculated as trivalent, with its 4f electrons held in the core, so their moment and levels are left out. Its PAW file is pslibrary's, regenerated with an added f projector that was set by agreement with VASP.", "The gap in r²SCAN is typically 20 to 30% too narrow, by our tests.", "With spin–orbit coupling a gap in r²SCAN is usually too narrow, so it needn't be nearer the real one than the gap without.", "The ground state's values with spin–orbit coupling are our DFT code's without it, plus the changes that VASP finds in r²SCAN, since our DFT code can't add it with our PAW files that hold 4f electrons in the core."], "caution": "Some of these results are doubtful; see the notes after them.", "values": {"host_band_gap_eV": 2.45, "stable_charges": [1, 0], "transition_levels": [{"charges": "+1/0", "above_valence_band_eV": 2.45, "below_conduction_band_eV": 0.0, "kind": "shallow donor"}]}, "structure": {"cell": {"a": 3.84, "c": 8.956}, "sites": [["Er", "1a", 0, 0, 0], ["Bi", "2h", 0.5, 0.5, 0.2761], ["O", "4i", 0, 0.5, 0.1513], ["Cl", "1b", 0, 0, 0.5]], "relaxed_in": "r²SCAN", "starting_structure": "a measured one from the Crystallography Open Database"}, "ground_state": {"method": "r²SCAN", "program": "our DFT code", "energy_above_hull_meV_per_atom": 0, "magnetic_order_without_4f_moments": "none"}, "notes_on_the_results": {"notes": ["VASP then ran HSE06 on two of the defect's structures and on the perfect cell, with the atoms held. Those are the states that were stable in r²SCAN or might become so, and the hybrid hasn't tested any other charge. The valence-band top is the perfect cell's highest level, moved by r²SCAN's step from its k-point to the true top, and the gap of 2.4 eV is HSE06's by our DFT code. These values leave out spin–orbit coupling, which narrows the ground state's gap by 0.16 eV. The 4f electrons of Er are held in the core, so any band edge, level or trapping that they would bring is left out.", "As the Fermi level rises through the gap, the defect's charge goes from +1 to 0. (+1/0) is shallow: no deeper state of its electron was found, and a hydrogen-like model with a calculated band mass of 0.28 free-electron masses binds it by under 0.01 eV. No negative state was found to be stable in the gap.", "Counting from the valence-band top, the study from r²SCAN's energies, in the same gap, has (+1/0) shallow, under 0.01 eV from the conduction-band bottom by a hydrogen-like model.", "At a charge of +1, it has 2 Bi at 2.39 Å, 2 Er at 2.45 Å and 5 O at 2.66 Å, where O had 2 Bi at 2.22 Å, 2 Er at 2.35 Å and 5 O at 2.71 Å.", "In HSE06 some of the charge is in a band at a charge of 0, so that state is left out.", "At a charge of −1 the extra electrons spread widely from each of the search's usual starting structures that settled in PBEsol, whose conduction band lies too low. So three distorted starting structures were relaxed again at a k-point where that band lies 1.11 eV higher. The lowest structure that kept those electrons localised was relaxed in r²SCAN at the usual k-point, and kept them there too.", "These further numbers aren't settled. A state at a charge of 0 isn't counted, since some of the charge is in a band. If it is counted, then by HSE06's own states, at +1 and 0, (+1/0) lies 0.50 eV inside the conduction band. The energy of so spread an electron depends on the cell. At its one k-point, the perfect crystal's lowest empty level lies 0.74 eV above the conduction-band bottom, and the electron gains up to 0.12 eV by exchange with itself.", "The remaining notes are on the crystal's structure and ground state.", "The ground state's band edges weren't searched for again with spin–orbit coupling, so its gap with that may be too wide."], "on_the_method": {"known_error": "Twenty donors' levels were 0.13 eV from measured ones on average, but the eight deeper than 0.1 eV were 0.3 off and the worst 1.2."}}, "run_times": {"this_property": ["Our DFT code, r²SCAN single point, 2 runs (8 atoms): 7 s (72 k-points) and 8 s (294 k-points) on 4 vCPUs (AMD EPYC).", "Our DFT code, HSE06 single point with band energies (8 atoms, 72 k-points, bands at 2 k-points): 31 s on 16 vCPUs (AMD EPYC).", "Our DFT code, r²SCAN single point with band energies (8 atoms, 128 k-points, bands at 4 k-points): 10 s on 4 vCPUs (AMD EPYC).", "Our DFT code, r²SCAN DFPT Γ-point phonons, permittivity and Born charges with their ground state (8 atoms, 100 k-points, 400-point k-mesh for the field's response in a reduced basis, 1,176-point k-mesh for the sum of the electric susceptibility): 99 s on 16 vCPUs (AMD EPYC).", "pydefect, finite-size charge corrections, 10 runs: 2 to 4 s each on 4 vCPUs (AMD EPYC), summing to 24 s.", "Its runs, timed or not, include those on the perfect crystal, and the semilocal search for the defect's structures."]}}